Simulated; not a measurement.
{"formula": "Hf4Rh3Zn", "space_group": "I4/mmm", "property": "relaxed structure and formation energy", "method": {"name": "r²SCAN", "program": "dft", "known_error": "On alloys and other crystals with few anions or none in our tests, it missed measured formation enthalpies by 0.05 eV per atom and volumes by 1.5% on average. Its competing phases and elements may have used any of our builds. Put on one zero, their energies agreed within 0.13 meV per atom in nine of ten, but about one magnetic run in fifty ended in another state."}, "notes": ["The values with spin–orbit coupling rest on a further run, with no atom moved. All the others leave it out.", "The hull is built from a list of measured and predicted phases of these elements, in the same method. Most of those were relaxed by a learned potential and then loosely by DFT, which in a few left the potential's cell as it was.", "In our tests the cohesive energies of 22 transition metals missed by 0.4 eV per atom on average, and a compound carries its elements' errors in proportion.", "The states at the Fermi level are averaged over about 0.1 eV.", "A label such as Rh1 counts that element's sites, in the structure's order.", "The formation energy is relative to hcp Hf, fcc Rh and hcp Zn.", "Our list of phases has no other structure of this formula, so none was compared."], "values": {"formation_energy_eV_per_atom": -0.701, "energy_above_hull_meV_per_atom": 69, "cohesive_energy_eV_per_atom": 6.11, "band_gap_eV": 0.0, "states_at_fermi_level_per_eV_per_atom": 0.57, "unenhanced_sommerfeld_coefficient_mJ_per_K2_per_mol_of_atoms": 1.34, "density_g_per_cm3": 12.83, "volume_Å3_per_atom": 17.6, "magnetic_order": "none", "formation_energy_with_spin_orbit_eV_per_atom": -0.709, "band_gap_with_spin_orbit_eV": 0.0, "states_at_fermi_level_with_spin_orbit_per_eV_per_atom": 0.55, "dimensions_of_bonding": 3, "is_polar": false, "nearest_neighbours_Å": {"Hf–Rh": 2.69, "Hf–Zn": 2.84}, "neighbours": {"Hf": "6 Rh (2 at 2.69, 2 at 2.84 and 2 at 2.99 Å), 2 Zn at 2.84 Å and 6 Hf (1 at 3.25, 4 at 3.28 and 1 at 3.29 Å)", "Rh1": "8 Hf at 2.84 Å and 4 Zn at 3.28 Å", "Rh2": "8 Hf (4 at 2.69 and 4 at 2.99 Å) and 1 Zn at 3.01 Å", "Zn": "8 Hf at 2.84 Å and 6 Rh (2 at 3.01 and 4 at 3.28 Å)"}, "shortest_distances_of_other_pairs_Å": {"Rh–Rh": 3.32}, "lowest_mixture_of_other_formulas": [{"formula": "HfRh", "space_group": "Cmcm", "share_of_atoms": 0.75, "formation_energy_eV_per_atom": -0.946, "structure_is_by_analogy": true}, {"formula": "Hf6Zn7", "space_group": "R-3m", "share_of_atoms": 0.203, "formation_energy_eV_per_atom": -0.256, "structure_is_from": "OQMD"}, {"formula": "Hf2Zn", "space_group": "I4/mmm", "share_of_atoms": 0.047, "formation_energy_eV_per_atom": -0.202, "structure_is_from": "the Materials Project"}], "energy_above_that_mixture_meV_per_atom": 69}, "structure": {"cell": {"a": 4.641, "c": 13.076}, "sites": [["Hf", "8g", 0, 0.5, 0.1258], ["Rh", "2a", 0, 0, 0], ["Rh", "4e", 0, 0, 0.27], ["Zn", "2b", 0, 0, 0.5]], "relaxed_in": "r²SCAN", "before_relaxation": {"source": "a calculated one from the Alexandria database", "space_group": "I4/mmm", "cell": {"a": 4.677, "c": 13.025}, "sites": [["Hf", "8g", 0, 0.5, 0.1261], ["Rh", "2a", 0, 0, 0], ["Rh", "4e", 0, 0, 0.2673], ["Zn", "2b", 0, 0, 0.5]]}}, "notes_on_the_results": {"notes": ["DFT reaches this structure both by itself and after a learned potential has taken the relaxation's first steps. No distortion of lower symmetry was looked for, except any that an order of spins or orbitals brings, so the crystal may be unstable against one.", "No lower state came from starting with parallel or opposed spins."]}, "run_times": {"relaxation_and_ground_state": ["The learned potential PET-MAD, first guess at the structure, which DFT may not use (8 atoms): 13 s on 4 vCPUs (AMD EPYC).", "r²SCAN single point, 12 runs: from 9 s (8 atoms, 243 k-points, light settings) to 48 s (16 atoms, 128 k-points, spin-polarised, light settings) on 4 vCPUs (Intel Xeon), summing to 4.3 min.", "r²SCAN single point (16 atoms, 128 k-points, spin-polarised, light settings): 15 s on 16 vCPUs (Intel Xeon).", "r²SCAN relaxation, 2 runs (8 atoms): 16 s (100 k-points, 4 steps) and 40 s (256 k-points, 8 steps) on 4 vCPUs (Intel Xeon).", "r²SCAN relaxation (8 atoms, 800 k-points, 5 steps): 9 s on 16 vCPUs (AMD EPYC).", "r²SCAN single point with band energies (8 atoms, 288 k-points, bands at 153 k-points): 30 s on 4 vCPUs (Intel Xeon).", "r²SCAN single point with density of states (8 atoms, 147 k-points, 1,176-point k-mesh for the density of states): 22 s on 4 vCPUs (Intel Xeon).", "r²SCAN+SOC single point with density of states (8 atoms, 147 k-points, 1,176-point k-mesh for the density of states): 13 s on 16 vCPUs (AMD EPYC).", "Together these used 35 vCPU-minutes."]}}